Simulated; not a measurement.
{"formula": "Cu2ZnSnSe3S", "space_group": "Cm", "property": "dielectric response", "method": {"name": "r²SCAN perturbation theory, at 0 K", "program": "dft", "known_error": "In our tests against measurements, in r²SCAN, electronic permittivities were typically 5% off (81 crystals)."}, "notes": ["HSE06, or a U, can also open a gap in a crystal that is really a metal, and an insulator's response then doesn't apply to it.", "The remaining notes are on the crystal's structure and ground state.", "The ground state's two gaps alone don't show whether spin–orbit coupling has inverted the bands.", "r²SCAN puts Cu's and Ag's filled d levels too high, so such a compound's gap is typically 0.6 to 1.1 eV too narrow, and can close."], "structure": {"cell": {"a": 7.919, "b": 7.966, "c": 6.894, "beta": 125.12}, "sites": [["Cu", "4b", 0, 0.2357, 0], ["Zn", "2a", -0.0032, 0, 0.4789], ["Sn", "2a", 0.4885, 0, 0.4852], ["Se", "2a", 0.615, 0, 0.2141], ["Se", "4b", 0.1282, 0.24, 0.7553], ["S", "2a", 0.1062, 0, 0.2249]], "relaxed_in": "r²SCAN", "starting_structure": "a calculated one from the Materials Project"}, "values": {"static_permittivity": null, "electronic_permittivity": null, "ionic_permittivity": null, "refractive_index": null, "principal_refractive_indices": null, "birefringence": null, "reflectance_below_the_gap": null, "electronic_polarisability_Å3_per_formula_unit": null, "static_permittivity_tensor": null, "electronic_permittivity_tensor": null, "born_charges_e": null, "infrared_active_frequencies_cm-1": null, "permittivity_that_each_adds": null, "other_optical_frequencies_cm-1": null, "highest_polar_longitudinal_frequency_cm-1": null}, "ground_state": {"method": "r²SCAN", "program": "dft", "energy_above_hull_meV_per_atom": 20, "magnetic_order": "none"}, "notes_on_the_results": {"notes": ["No permittivity is given. In r²SCAN the crystal has no gap, so it screens a steady field completely.", "The crystal has no gap in r²SCAN, and a separate run found one of 0.72 eV in HSE06. Band gap in HSE06, with spin–orbit coupling: 0.68 eV, against 0.72 eV without it."]}}